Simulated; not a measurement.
{"formula": "KBeCmF6", "space_group": "P2_1/m", "property": "relaxed structure and formation energy", "method": {"name": "r²SCAN", "program": "dft", "known_error": "On compounds of Pa to Cm in our tests, with or without rVV10, it missed over 50 measured formation enthalpies by 0.07 to 0.08 eV per atom and 147 volumes by 2.2% on average."}, "notes": ["DFT took every step of the relaxation. No distortion of lower symmetry was looked for, except any that an order of spins or orbitals brings, so the crystal may be unstable against one.", "The values with spin–orbit coupling rest on a further run, with no atom moved and the spins started along c. All the others leave it out. With Pa to Cm we haven't tested the coupling's effect on the formation energy against measurement, and it can differ much between functionals and between programs.", "The hull is built from a list of measured and predicted phases of these elements, in the same method. Most of those were relaxed by a learned potential and then loosely by DFT, which in a few left the potential's cell as it was.", "In our tests the cohesive energies of Th to Cm missed by up to 1 eV per atom.", "The density takes Cm's mass number as 247.", "A label such as F1 counts that element's sites, in the structure's order.", "Our list of phases has no other structure of this formula, so none was compared.", "Nearly all the compounds of Cm from which the hull is built are copies of like elements' compounds, so a missing competing phase is likelier than usual.", "Curium has no stable isotope, so this crystal is radioactive.", "The gap of a halide in r²SCAN is typically 25 to 35% too narrow, by our tests.", "With spin–orbit coupling a gap in r²SCAN is usually too narrow, so it needn't be nearer the real one than the gap without.", "r²SCAN can choose the wrong magnetic order, or give one to a crystal that really has none."], "values": {"formation_energy_eV_per_atom": -3.776, "energy_above_hull_meV_per_atom": 1, "cohesive_energy_eV_per_atom": 5.3, "band_gap_eV": 4.97, "gap_is_direct": true, "least_direct_gap_eV": 4.97, "density_g_per_cm3": 5.4, "volume_Å3_per_atom": 13.98, "magnetic_order": "antiferromagnetic", "kind_of_order_is_decided_in_this_method": true, "net_moment_μB_per_formula_unit": 0.0, "formation_energy_with_spin_orbit_eV_per_atom": -3.764, "band_gap_with_spin_orbit_eV": 3.98, "dimensions_of_bonding": 3, "is_polar": false, "nearest_neighbours_Å": {"Be–F": 1.53, "Cm–F": 2.34, "K–F": 2.74}, "neighbours": {"K": "12 F at 2.74 to 3.21 Å [distorted KF₁₂ anticuboctahedron]", "Be": "4 F (1 at 1.53 and 3 at 1.55 Å) [BeF₄ tetrahedron]", "Cm": "8 F at 2.34 to 2.44 Å", "F1": "1 Be at 1.53 Å, 1 Cm at 2.36 Å and 1 K at 3.05 Å", "F2": "1 Be at 1.55 Å, 1 Cm at 2.44 Å and 3 K (2 at 3.08 and 1 at 3.21 Å)", "F3": "1 Be at 1.55 Å, 1 Cm at 2.34 Å and 2 K at 2.97 and 3.13 Å", "F4": "2 Cm at 2.35 and 2.36 Å (111° apart) and 2 K at 2.74 and 2.80 Å"}, "shortest_distances_of_other_pairs_Å": {"K–Be": 3.51, "Be–Cm": 3.68, "Cm–Cm": 3.89, "K–Cm": 3.99}, "lowest_mixture_of_other_formulas": [{"formula": "KBeF3", "space_group": "P2_12_12_1", "share_of_atoms": 0.556, "formation_energy_eV_per_atom": -3.383, "structure_is_from": "the Materials Project"}, {"formula": "CmF3", "space_group": "Pnma", "share_of_atoms": 0.444, "formation_energy_eV_per_atom": -4.27, "structure_is_by_analogy": true}], "energy_above_that_mixture_meV_per_atom": 1}, "structure": {"cell": {"a": 6.306, "b": 6.06, "c": 7.122, "beta": 112.41}, "sites": [["K", "2e", 0.0697, 0.25, 0.2093], ["Be", "2e", 0.7609, 0.25, 0.5275], ["Cm", "2e", 0.3838, 0.25, 0.818], ["F", "2e", 0.535, 0.25, 0.5616], ["F", "2e", 0.9707, 0.25, 0.733], ["F", "4f", 0.2253, 0.5458, 0.5983], ["F", "4f", 0.3093, 0.5026, 0.0383]], "relaxed_in": "r²SCAN", "before_relaxation": {"source": "a guess, made by putting other elements into another crystal's structure, with its cell estimated from like compounds, by learned potentials and a fit to DFT's volumes", "space_group": "P2_1/m", "cell": {"a": 6.352, "b": 6.042, "c": 7.126, "beta": 112.03}, "sites": [["K", "2e", 0.0668, 0.25, 0.1969], ["Be", "2e", 0.7697, 0.25, 0.5369], ["Cm", "2e", 0.3865, 0.25, 0.8146], ["F", "2e", 0.562, 0.25, 0.5882], ["F", "2e", 0.9849, 0.25, 0.7327], ["F", "4f", 0.2301, 0.5403, 0.5895], ["F", "4f", 0.3145, 0.5023, 0.0319]]}}, "notes_on_the_results": {"notes": ["Through its 4 F, Be shares corners with 4 Cm. Through its 8 F, Cm shares edges with 2 Cm, and corners with 4 Be. That count leaves out K.", "The formation energy is relative to bcc K, hcp Be, antiferromagnetic distorted double hcp Cm and F₂ molecules.", "The relaxed crystal is itself among the listed phases, one built by analogy with a form of KYBeF₆.", "The band gap is direct, at Γ. The valence bands are as high at the zone-boundary point k = (0, 0, 0.5), to within 0.01 eV. The conduction bands are as low at the zone-boundary point k = (0.5, 0, 0), to within 0.01 eV. Here k is in the reciprocal axes of the conventional cell."]}, "run_times": {"relaxation_and_ground_state": ["r²SCAN single point, 8 runs (spin-polarised): from 25 s (18 atoms, 24 k-points, light settings) to 43 s (18 atoms, 36 k-points) on 4 vCPUs (Intel Xeon), summing to 4.2 min.", "r²SCAN single point, 10 runs (spin-polarised): from 8 s (36 atoms, 18 k-points, light settings) to 37 s (18 atoms, 150 k-points) on 16 vCPUs, summing to 3.1 min.", "r²SCAN relaxation (18 atoms, 36 k-points, spin-polarised, 10 steps): 94 s on 16 vCPUs (Intel Xeon).", "r²SCAN single point with band energies, 2 runs (18 atoms, 150 k-points, spin-polarised): 32 s (bands at 37 k-points) and 82 s (bands at 115 k-points) on 16 vCPUs.", "r²SCAN single point with band energies (18 atoms, 24 k-points, bands at 12 k-points, spin-polarised): 40 s on 4 vCPUs (AMD EPYC).", "r²SCAN+SOC single point with band energies, 2 runs (18 atoms, 24 k-points): 76 s (bands at 12 k-points) and 17 min (with a search for the band edges over many further k-points) on 16 vCPUs (Intel Xeon).", "Together these used 6.9 vCPU-hours."]}}